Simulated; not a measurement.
{"formula": "ScCu2Ga", "space_group": "Fm-3m", "property": "pair of antisites", "of": {"defect": "Cu and Ga on each other's sites", "charge": 0}, "method": {"name": "r²SCAN supercell, relaxed in a fixed cell", "program": "dft", "known_error": "It wasn't checked against measurement; in our tests larger cells changed it by up to 0.52 eV, and may change it by more where the two atoms aren't neighbours or leave their sites."}, "notes": ["Two nearby atoms of unlike elements, from among Cu, Ga and Sc, were exchanged in a supercell of 64 atoms that repeats every 10.6 Å, and all atoms were relaxed in the fixed cell."], "values": {"energy_to_exchange_two_nearby_atoms_eV": 0.93}, "structure": {"cell": {"a": 6.132}, "sites": [["Sc", "4a", 0, 0, 0], ["Cu", "8c", 0.25, 0.25, 0.25], ["Ga", "4b", 0.5, 0.5, 0.5]], "relaxed_in": "r²SCAN", "starting_structure": "a measured one from the Crystallography Open Database"}, "ground_state": {"method": "r²SCAN", "program": "dft", "energy_above_hull_meV_per_atom": 21, "magnetic_order": "none"}, "notes_on_the_results": {"notes": ["The cheapest pair is Cu–Ga (2.66 Å), whose exchange takes 0.93 eV.", "The mean distance to the atoms that were nearest to each site goes from 2.66 to 2.70 Å with Ga on Cu's site (4 Sc, 3 Ga and 1 Cu, which end at 2.55 to 2.77 Å) and from 2.66 to 2.62 Å with Cu on Ga's site (1 Ga and 7 Cu).", "A learned potential (PET-OMat) gave DFT its first guess, and found no other low minimum by pushing the atoms around this pair, leaving aside any in which it goes back. Further pairs were relaxed only with that potential, which puts Cu–Sc (2.66 Å) and Ga–Sc (3.07 Å) higher, though it can misrank them."]}, "run_times": {"this_property": ["The learned potential PET-OMat, relaxations of a supercell with an antisite pair (64 atoms, 3 defect positions): 20 s on 16 vCPUs (Intel Xeon).", "r²SCAN relaxation in a fixed cell (64 atoms, 3×3×3 k-mesh, 3 steps): 2.9 min on 4 vCPUs (Intel Xeon Platinum 8488C).", "r²SCAN relaxation in a fixed cell (64 atoms, 3×3×3 k-mesh, 3 steps): 4 s on one H100 GPU.", "r²SCAN single point, 4 runs: from 3 s (4 atoms, 432 k-points) to 3.5 min (64 atoms, 3×3×3 k-mesh, spin-polarised) on 4 vCPUs, summing to 6.8 min.", "r²SCAN single point (64 atoms, 6×6×6 k-mesh): 2.1 min on 16 vCPUs (AMD EPYC).", "Together these used 77 vCPU-minutes and 4 s of an H100.", "Its runs, timed or not, include those on the perfect crystal."]}}